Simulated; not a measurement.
{"film": "amorphous In–Ga–Zn oxide (In:Ga:Zn = 5:1:6)", "defect": "one added H", "method": "Plane-wave PAW DFT in VASP 6.6.1, with the potentials In_d, Ga_d_GW, Zn, O and H, at 450 eV, in a periodic amorphous cell of about 72 metal atoms, made self-consistent at the one k-point (¼, ¼, ¼). Each run begins with a rough one in PBEsol, which in a charged cell gives a BRMIX warning, as it starts from neutral atoms. Every run is a single point at a structure that r²SCAN relaxed in our DFT code, in a cell that a learned potential had quenched. A defect's structure is a minimum from a search about one site. It needn't be the lowest there, nor its charge the stable one. The cell has one defect for about 100 O, and a uniform background cancels any charge. Its O are matched to the perfect film's by the least movement, which also names any vacant site, and a distance from the defect is from the nearest of that site and its H. r²SCAN and LAK are meta-GGAs, and HSE06 is a screened hybrid. A shift is a core electron's binding energy, as XPS sees it, less its element's mean in the perfect cell. An initial-state shift has no hole, and is that of the depth of r²SCAN's 1s level, for the metals too. A shift with the hole comes from the cost in total energy of taking an electron from one atom's O 1s, In 3d, Ga 2p or Zn 2p shell and out of the cell, while the valence electrons relax, without spin, and the atoms and the other core electrons are held. That cost less the 1s level's depth is set against its mean over eight O, or two atoms of that metal, drawn at random from the perfect cell, and the difference is added to the initial-state shift. A defect's cell is aligned with the perfect one on the levels of the half of the atoms that lie furthest from the defect. The atoms described are any hydroxyl's O, the nearest metal to any H on metal and, where electrons are trapped, the nearby metal or pair of metals whose spheres gain most s electrons in r²SCAN. Beside an H, those must also match the metals that hold the electrons in our DFT code. If that leaves no O or no metal, the most changed one is added, which is that within 4 Å whose 1s level the defect moves most, up or down. In, Ga and Zn count as bonded to O within 2.65, 2.35 and 2.5 Å, and to H within 2.45, 2.2 and 2.25, and H to O within 1.3.", "film's_making": "The film is modelled by 7 cubic, periodic and stoichiometric cells of 162 atoms, with no surface and no hydrogen of their own. A learned potential cooled each from a melt, at 10 K/ps from 1,900 to 700 K, at no pressure. 1 more of this film's cells was dropped for beginning to crystallise. r²SCAN relaxed the cells to zero pressure, though a cube keeps a shear stress of about 1 GPa, and aged them: it put a vacancy (neutral, and +2) or a proton at each O, or a hydride beside each metal atom, relaxed, undid that and relaxed again, and kept any form that was over 0.04 eV lower with no O–O or metal–metal bond. A wider search can still find lower ones. A sputtered or ALD film isn't made so, and its structure may differ.", "known_errors": "An initial-state shift can have the wrong sign beside a defect: in our first 450 or so defects, r²SCAN's hole added 0.4 to 1.0 eV at a hydroxyl, and took 0.3 to 1.0 eV from a metal with trapped electrons, 0.2 ± 0.1 from a hydride's metal and 0.1 ± 0.2 from an O beside a vacancy. Beside a charged defect that was alone, with no free carriers, the shifts would be roughly 0.2 eV higher for each positive charge and lower for each negative one, which can be 100% of them, and that isn't added. The few drawn atoms leave the zero of the shifts with a hole unsure by about 0.04 eV, or 8% of a shift of 0.5 eV. In five defects' cells, a cutoff of 600 eV or four k-points moved r²SCAN's shifts by at most 0.01 eV, or 2% of their mean size. Between gases, such shifts were within about 5% of those of PySCF with all electrons, though each metal had only two or three gases. No larger cell was tried, and no second code has repeated a film.", "lab_check": "Against hydroxyls' measured O 1s shifts in eight crystalline hydroxides and oxyhydroxides, r²SCAN's were 14% (0.16 eV) off on average, mostly too small, which passes our bar of 25%. LAK's and HSE06's were 12% off. In amorphous InGaZnO₄, ZnGa₂O₄ and ZnAl₂O₄, seven separations of O 1s from a metal's line, less the same in that metal's own oxide, were 92% (0.23 eV) off in r²SCAN, which misses that bar, though the sources themselves scatter by 0.1 to 0.3 eV. The shifts of metal–metal bonds in GaSe and InSe had the right sign and were 33% too small, but are too few for a test. No shift at a vacancy or a hydride was checked.", "series": "XPS shifts: added H atoms in amorphous In–Ga–Zn oxide (In:Ga:Zn = 5:1:6)", "cell": {"name": "cell 3, site 97", "atoms_with_no_defect": "In30 Ga6 Zn36 O90", "side_Å": 12.78, "film's_density_g/cm³": 6.14}, "charge": "−1", "hydrogen_is": "H on metal", "atoms_within_4_Å_of_the_defect_or_described_below,_by_their_numbers_in_this_cell,_xyz_in_Å": "H 162: 0.00 0.00 0.00; In 11: 1.64 -0.71 0.56; In 21: -1.81 0.16 -0.53; O 124: -1.73 1.34 1.25; O 97: 1.71 1.43 1.21; O 101: -0.88 -0.42 -2.38; O 128: 0.81 -2.44 -0.36; O 98: 2.36 0.41 -1.34; In 25: -0.15 1.18 2.56; O 108: 0.88 -0.65 2.69; Zn 47: 0.84 0.47 -2.80; O 84: -2.45 -1.55 0.65; Zn 42: 0.20 -2.24 -2.32; In 17: 1.93 2.50 -0.76; O 159: 0.42 2.44 -2.16; In 29: -1.25 -3.22 0.27; O 93: -2.52 2.13 -1.26; Zn 40: -2.23 3.13 0.53; O 112: 3.26 -2.16 0.78", "about_this_form": ["This form came from a search for H on metal, which usually isn't the lowest at this charge: in r²SCAN a hydroxyl beside a metal–metal bond is often lower."], "atoms": [{"line": "O 1s of atom 93", "is": "the most changed O within 4 Å", "neighbours_(and_how_many_O_each_metal_has)": "Ga at 1.89 Å (5 O), Zn at 1.94 Å (4 O), Zn at 2.07 Å (5 O), In at 2.21 Å (5 O)", "from_the_defect_Å": 3.53, "in_the_perfect_film": "Ga at 1.92 Å (5 O), Zn at 1.96 Å (4 O), Zn at 2.03 Å (4 O), In at 2.18 Å (5 O)", "moved_from_there_Å": 0.09, "initial-state_shift_in_r²SCAN_eV": 0.06, "of_which_the_change_from_the_perfect_film_eV": -0.48, "shift_with_the_hole_eV": {"r²SCAN": 0.16, "LAK": 0.15, "HSE06": 0.17}}, {"line": "In 3d of atom 11", "is": "the nearest metal to an H on metal", "neighbours": "O at 2.13, 2.19, 2.23, 2.26 and 2.32 Å; H at 1.87 Å; nearest metal In at 3.29 Å", "from_the_defect_Å": 1.87, "in_the_perfect_film": "O at 2.08, 2.19, 2.19, 2.20, 2.24 and 2.45 Å; nearest metal In at 3.11 Å", "moved_from_there_Å": 0.1, "initial-state_shift_in_r²SCAN_eV": 0.38, "of_which_the_change_from_the_perfect_film_eV": 0.22, "shift_with_the_hole_eV": {"r²SCAN": 0.16, "LAK": 0.17, "HSE06": 0.19}}], "other_atoms_within_4_Å": {"columns": "the atom (and its neighbours), its distance from the defect in Å, its initial-state shift in r²SCAN, and the change in that from the perfect film, in eV", "rows": ["In 21 (5 O and 1 H, was 5 O) 1.90 -0.01 -0.11", "O 124 (In2Zn, was In4) 2.53 -0.43 -0.46", "O 97 (In4) 2.54 0.56 0.27", "O 101 (InZn3) 2.57 0.07 0.01", "O 128 (In3Zn) 2.60 0.01 -0.07", "O 98 (In2Zn2) 2.75 0.42 0.32", "In 25 (5 O, was 6 O) 2.83 0.38 -0.08", "O 108 (In4) 2.90 0.17 0.09", "Zn 47 (5 O) 2.96 0.23 0.38", "O 84 (In2Zn2) 2.97 0.04 -0.27", "Zn 42 (5 O) 3.23 -0.08 0.24", "In 17 (5 O, was 6 O) 3.25 0.39 0.32", "O 159 (InZn3, was InZn2) 3.29 -0.18 0.07", "In 29 (6 O) 3.46 -0.12 -0.01", "Zn 40 (5 O, was 4 O) 3.89 -0.04 -0.38", "O 112 (In3Zn) 3.99 0.62 0.02"]}, "initial-state_shifts_in_r²SCAN_of_the_cell's_90_O": {"mean_change_from_the_perfect_film_of_the_10_within_4_Å_eV": -0.05, "greatest_eV": {"here": 0.95, "at_the_same_sites_in_the_perfect_film": 0.88}, "number_over_+0.8_eV": {"here": 2, "at_the_same_sites_in_the_perfect_film": 2}}, "rough_addition_to_the_shifts_beside_the_defect_if_it_were_alone,_with_no_background_or_free_carriers,_as_a_point_charge_in_the_film's_calculated_static_permittivity_eV": -0.19, "mean_seconds_for_one_hole_on_16_vCPUs,_with_the_last_two_starting_from_r²SCAN's_orbitals": {"the start in PBEsol": 421, "r²SCAN": 520, "LAK": 702, "HSE06": 3378}, "run_times": ["r²SCAN ground state, with core levels and field gradients, in VASP, 2 runs (162 to 163 atoms): 502 to 588 s each on 16 vCPUs (AMD EPYC, Intel Xeon).", "single points with a core hole in r²SCAN, then LAK, then HSE06, in VASP, 2 runs (163 atoms): 4,726 to 5,321 s each on 16 vCPUs (AMD EPYC, Intel Xeon).", "LAK ground state, with core levels and field gradients, in VASP (163 atoms): 683 s on 16 vCPUs (AMD EPYC).", "HSE06 ground state, with core levels and field gradients, in VASP (163 atoms): 2,513 s on 16 vCPUs (Intel Xeon)."]}